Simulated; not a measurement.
{"fragment": "SiH3SiH2", "formula": "Si2H5", "face": "ScSi(010)", "about": "Part of a network of reactions for the thermal atomic layer deposition of ScSi on itself. The slab was cut from the crystal at rev-vdW-DF2's lattice (a = 3.975, b = 9.870, c = 3.658 Å), and is 7.6 Å thick, with its lowest 50% of atoms held and Sc and Si outermost. In rev-vdW-DF2 it had the lowest surface energy of 26 endings of 9 low-index faces that aren't polar, each in its smallest cell, at chemical potentials midway between those of the film's equilibria with its two neighbouring solids. In rev-vdW-DF2's tests of this slab with Cl, CO and an adatom, a finer k-mesh than the energies' moved an energy of adsorption by up to 0.01 eV (0.6%), a wider cell (where the site was the same) by 0.007 eV (0.3%), and more held layers by 0.02 eV (1.1%), where the percentages are of those energies' mean size. Its low work function can bring the program's warning of density in the vacuum, but 7.5 Å more vacuum moved the energies of HN(CH₃)₂, CH₃ and Br by at most 0.001 eV (0.1% of their binding).", "method": "Plane-wave PAW DFT. rev-vdW-DF2 made the structures and vibrations, from starts that learned potentials proposed, and r²SCAN+rVV10, optB88-vdW and RPBE are single points on those structures. optB88-vdW is close kin to rev-vdW-DF2, so their agreement shows little, and RPBE has no dispersion, so it binds large fragments too weakly. A star marks what is adsorbed. Each fragment is alone in its cell on a clean face, where a film that grows is crowded and rough. Energies are electronic, with no zero-point energy unless they say so. The slab is Sc32Si32, with its lowest 32 atoms held, in a cell of 1.16 nm² by 25 Å, with a dipole correction. Its k-mesh is 2×2 shifted for structures and 3×3 for energies, which are extrapolated from a Gaussian smearing of 0.2 eV. Each energy had a search for lower electronic states. rev-vdW-DF2's also tested for a magnet, and the other methods have spin only where it found one. Free molecules and solids were relaxed in rev-vdW-DF2 too, in cells and meshes of their own, and each method has one cutoff for them and the slab. Atoms count as bonded within 1.22 times the sum of their covalent radii plus 0.1 Å, and hollows of different stacking aren't told apart. Wavenumbers are with the slab held still, so by the reduced mass the stretch of a bond to one of its atoms is too low, by up to about half where that atom is much the lighter.", "search": "The learned potential PET-MAD relaxed 40 starts, which were made by docking it at random sites. It then tried 16 changes to the lowest. Another learned potential relaxed 96 more starts. DFT relaxed 5 of the proposed structures.", "known_errors": ["Against 9 binding energies of H, O and small molecules on Ru, Rh and Ir, derived from measurements, the mean absolute error was 0.33 eV (29% of the mean size) in rev-vdW-DF2, 0.49 (43%) in r²SCAN+rVV10, 0.33 (29%) in optB88-vdW and 0.29 (25%) in RPBE. In rev-vdW-DF2, all of them were too strong. RPBE's error is mostly that of NH₃ and two alkanes, which it binds too weakly or not at all. In rev-vdW-DF2, 7 differences between them of over 0.2 eV (0.61 on average) were 25% off, and 100% had the right sign. So rev-vdW-DF2 missed our pass mark (0.2 eV and 25%, with differences under 50% off and 85% right in sign). Trends between faces are barely tested. No measured case had a halogen, a precursor or a large ligand, or was on Mo or a compound.", "A random 75 early fragments were searched again, about three times as hard and from another seed. In rev-vdW-DF2 that found a state over 0.1 eV lower (3% of a mean formation energy) in 6 of them, by at most 0.8 eV. The larger ones among them had had about 50 to 65 starts on PET-MAD, where later ones have 112."], "first_starts_that_became_something_else_on_PET-MAD": {"SiH2SiH2* + H*": 1}, "formation_energy_eV": {"reaction": "2 SiH4(g) → SiH3SiH2* + 1.5 H2(g)", "rev-vdW-DF2": -1.7, "r²SCAN+rVV10": -1.73, "optB88-vdW": -1.72, "RPBE": -0.93, "range": "0.80 eV, 53% of their mean size (0.03 eV without RPBE)", "signs": "agree"}, "in_rev-vdW-DF2": {"bonded": "Si to 2 Sc (×2); H to 1 Sc (×3)", "bonds_to_the_slab_Å": {"Si1–Sc(s)": [2.83, 3.03], "H2–Sc(s)": [2.1], "Si4–Sc(s)": [3.27, 3.31], "H5–Sc(s)": [2.14], "H7–Sc(s)": [2.15]}, "own_bonds_Å": {"Si1–H2": 1.57, "Si1–H3": 1.52, "Si1–Si4": 2.36, "Si4–H5": 1.54, "Si4–H6": 1.51, "Si4–H7": 1.55}, "bader_charge_e": -0.88, "bader_charges_e": {"Si1": 1.0, "H2": -0.7, "H3": -0.65, "Si4": 1.53, "H5": -0.72, "H6": -0.64, "H7": -0.71}, "work_function_eV": {"clean": 2.93, "with_it": 3.57}, "d_band_centre_of_the_bonded_atoms_when_clean_eV": 1.38, "largest_move_of_a_slab_atom_Å": 0.1, "wavenumbers_cm-1": "87 111 137 148 193 391 408 455 498 514 592 659 732 978 1024 1057 1739 1835 1935 1986 2076", "poses_and_their_eV_above_it_on_the_structures_mesh": [["Si to 2 Sc (×2); H to 1 Sc (×3)", 0.0], ["Si to 2 Sc (×2); H to 1 Sc (×3)", 0.07], ["Si to 2 Sc (×2); H to 1 Sc (×3)", 0.11], ["Si to 2 Sc and 1 Si; H to 1 Sc (×4); Si to 2 Sc", 0.38]], "structure_Å": "Si1 0.00 0.00 2.32; H2 -1.18 -1.01 2.09; H3 -0.45 0.34 3.73; Si4 1.60 -1.71 2.63; H5 3.00 -1.36 2.08; H6 2.01 -2.05 4.04; H7 1.29 -3.14 2.14; Sc(s) 0.63 1.63 0.09; Sc(s) -1.77 -0.99 0.08; Sc(s) 1.12 -3.68 0.06; Sc(s) 3.56 -1.03 0.05"}, "run_times": ["a search for a fragment's poses with the learned potential PET-MAD (71 atoms): 90 s on 16 vCPUs (Intel Xeon).", "relaxations with a learned potential, and not DFT (71 atoms): 13 s on one shared H100.", "rev-vdW-DF2 relaxation of a slab, 6 runs (64 to 71 atoms): 50 to 247 s each on 16 vCPUs (AMD EPYC, Intel Xeon).", "rev-vdW-DF2 single point on a slab, with a search for lower electronic states, 3 runs (64 to 71 atoms): 26 to 299 s each on 16 vCPUs (AMD EPYC, Intel Xeon).", "r²SCAN+rVV10 single point on a slab, with a search for lower electronic states, 2 runs (64 to 71 atoms): 99 to 119 s each on 16 vCPUs (AMD EPYC).", "optB88-vdW single point on a slab, with a search for lower electronic states, 2 runs (64 to 71 atoms): 34 to 42 s each on 16 vCPUs (AMD EPYC).", "RPBE single point on a slab, with a search for lower electronic states, 2 runs (64 to 71 atoms): 35 to 48 s each on 16 vCPUs (AMD EPYC, Intel Xeon).", "rev-vdW-DF2 force constants of an adsorbate by finite differences in the DFT code, 2 runs (71 atoms): 237 to 327 s each on 16 vCPUs (AMD EPYC)."]}